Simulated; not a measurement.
{"formula": "La12MgNi6", "space_group": "Im-3", "property": "orbital make-up of the electronic states", "method": {"name": "r²SCAN, with Löwdin's projections of the states", "program": "our DFT code", "known_error": "In our tests on 61 crystals, our DFT code and VASP agreed within 0.05 eV on a centre and 1 point on a share nine times in ten, but another choice of orbitals often changes a share by 10 to 60% of itself, and typically moves a centre by 0.1 eV, or by 0.3 for an early metal's d and 0.7 for a metal's p."}, "notes": ["Our DFT code projects the states on free atoms' orbitals, made orthogonal by Löwdin's method, and our own script averages over energy, so counts and shares are approximate.", "A shell's centre is the mean energy of the middle 80% of its filled states, over all its element's atoms, and its marks are the means around their 10% and 90% points. Its count includes its share of the bonds, so a formally empty shell has one too.", "Energies are from the Fermi level, and states are counted down to −12 eV, or −17 for La 5d. A shell may have gaps between its marks, so its centre is a mean and needn't be a level. Weight in a distant band can pull a mark far out, and the centre too.", "Densities of states are of both spins, and are converged to about 5%, except beside narrow peaks and in dips. Those at the Fermi level are averaged over about 0.1 eV, so beside a steep edge they take in its tail.", "The rest of the states lies in shells that aren't named, such as most elements' outer s, or in no orbital, as between the atoms. Most metals' empty p shells aren't projected on, so their neighbours' counts and shares take in part of that weight.", "The d shell of La is wide enough to take in part of the neighbours' states, so its weight in the filled states and at the Fermi level can be too high.", "The f shell of La is empty in the free atom, so its count is mixed in from other states, and its weight in the filled states and at the Fermi level depends much on the projection."], "values": {"filled_shells": {"La 5d": {"electrons_per_atom": 2.3, "centre_eV": -1.51, "lower_mark_eV": -3.1, "upper_mark_eV": -0.3}, "La 4f": {"electrons_per_atom": 0.2, "centre_eV": -1.4, "lower_mark_eV": -2.7, "upper_mark_eV": -0.2}, "Ni 3d": {"electrons_per_atom": 8.8, "centre_eV": -2.1, "lower_mark_eV": -2.7, "upper_mark_eV": -1.4}}, "states_at_the_fermi_level_per_eV_per_atom": 0.97, "mean_states_per_eV_per_atom_in_ranges_from_the_fermi_level": {"−1.5 to 0 eV": 0.9, "−0.3 to 0 eV": 0.82, "0 to 0.3 eV": 1.01, "0 to 1.5 eV": 1.27}, "shares_at_the_fermi_level_percent": {"La 5d": 68, "Ni 3d": 9, "La 4f": 6, "the rest": 17}, "states_at_the_fermi_level_per_eV_per_atom_of_its_element": {"La 5d": 1.05, "La 4f": 0.097, "Ni 3d": 0.26}}, "structure": {"cell": {"a": 10.255}, "sites": [["La", "24g", 0, 0.1839, 0.3131], ["Mg", "2a", 0, 0, 0], ["Ni", "12e", 0.1249, 0, 0.5]], "relaxed_in": "r²SCAN", "starting_structure": "a calculated one from the Alexandria database"}, "ground_state": {"method": "r²SCAN", "program": "our DFT code", "energy_above_hull_meV_per_atom": 0, "magnetic_order": "none"}, "notes_on_the_results": {"notes": ["Within 1.5 eV of the Fermi level the density of states, per eV and atom and averaged over about 0.1 eV, is highest (1.70) at the upper end of that range. Within 1.5 eV of the Fermi level it is lowest (0.77) at −0.15 eV."]}, "run_times": {"this_property": ["Our DFT code, r²SCAN single point with density of states (19 atoms, 5×5×5 k-mesh, 9×9×9 k-mesh for the density of states): 91 s on 16 vCPUs (Intel Xeon)."]}}